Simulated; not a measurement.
{"formula": "Cs2Sr3I8", "space_group": "C2/m", "property": "orbital make-up of the electronic states", "method": {"name": "r²SCAN+rVV10, with Löwdin's projections of the states", "program": "our DFT code", "known_error": "In our tests on 61 crystals, our DFT code and VASP agreed within 0.05 eV on a centre and 1 point on a share nine times in ten, but another choice of orbitals often changes a share by 10 to 60% of itself, and typically moves a centre by 0.1 eV, or by 0.3 for an early metal's d and 0.7 for a metal's p."}, "notes": ["Our DFT code projects the states on free atoms' orbitals, made orthogonal by Löwdin's method, and our own script averages over energy, so counts and shares are approximate.", "A shell's centre is the mean energy of the middle 80% of its filled states, over all its element's atoms, and its marks are the means around their 10% and 90% points. Its count includes its share of the bonds, so a formally empty shell has one too.", "Energies are from the valence-band top, and states are counted down to −17 eV. A shell may have gaps between its marks, so its centre is a mean and needn't be a level. Weight in a distant band can pull a mark far out, and the centre too.", "The shares of the highest filled and the lowest empty state are means over any states that are degenerate with them. Those within 0.3 eV can differ, since a flatter band nearby can outweigh that state.", "The rest of the states lies in shells that aren't named, such as most elements' outer s, or in no orbital, as between the atoms. At the lowest empty state it is so large that the named shells are a poor description. Most metals' empty p shells aren't projected on, so their neighbours' counts and shares take in part of that weight.", "The empty d shell of Sr is projected on for the shares, and not for the counts.", "The empty d shell of Cs isn't projected on, so the other atoms' shares take in part of that weight.", "The d shell of Sr is wide enough to take in part of the neighbours' states, so its weight in the filled states can be too high.", "These states are calculated without spin–orbit coupling, which would split Cs 5p and I 5p.", "The remaining notes are on the crystal's structure and ground state.", "The gap of a halide in r²SCAN+rVV10 is typically 25 to 35% too narrow, by our tests.", "With spin–orbit coupling a gap in r²SCAN+rVV10 is usually too narrow, so it needn't be nearer the real one than the gap without."], "structure": {"cell": {"a": 18.334, "b": 9.583, "c": 8.33, "beta": 107.9}, "sites": [["Cs", "4i", 0.2623, 0, 0.8312], ["Sr", "2a", 0, 0, 0], ["Sr", "4h", 0, 0.2588, 0.5], ["I", "4i", 0.1029, 0, 0.403], ["I", "4i", 0.3827, 0, 0.5383], ["I", "8j", 0.1038, 0.2364, 0.8959]], "relaxed_in": "r²SCAN+rVV10", "starting_structure": "a calculated one from the Alexandria database"}, "values": {"filled_shells": {"Cs 5p": {"electrons_per_atom": 6.0, "centre_eV": -6.98, "lower_mark_eV": -7.0, "upper_mark_eV": -6.9}, "I 5p": {"electrons_per_atom": 5.8, "centre_eV": -0.82, "lower_mark_eV": -1.6, "upper_mark_eV": -0.2}}, "shares_within_0.3_eV_of_the_valence_band_top_percent": {"I 5p": 97, "Sr 4d": 2, "the rest": 1}, "shares_within_0.3_eV_of_the_conduction_band_bottom_percent": {"Sr 4d": 59, "I 5p": 3, "the rest": 38}, "shares_of_the_highest_filled_state_percent": {"I 5p": 99, "the rest": 1}, "shares_of_the_lowest_empty_state_percent": {"Sr 4d": 15, "the rest": 85}}, "ground_state": {"method": "r²SCAN+rVV10", "program": "our DFT code", "energy_above_hull_meV_per_atom": 54, "magnetic_order": "none"}, "notes_on_the_results": {"notes": ["The highest energy at which Cs 5p holds most of the states is −6.87 eV, and the next band begins 4.95 eV above that."]}, "run_times": {"this_property": ["Our DFT code, r²SCAN+rVV10 single point with density of states, 2 runs (13 atoms, 36 k-points, 7×7×7 k-mesh for the density of states): 88 to 92 s each on 16 vCPUs (Intel Xeon).", "Of these, the runs added for the analysis of the shells (methods run: r²SCAN+rVV10) used 25 vCPU-minutes.", "Of these, the runs added for the analysis of the band edges (methods run: r²SCAN+rVV10) used 23 vCPU-minutes.", "A calculation may also rest on runs that weren't added for it."]}}